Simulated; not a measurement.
{"formula": "Y2PdZn", "space_group": "P4/mmm", "property": "optical response and colour of a metal", "method": {"name": "r²SCAN", "program": "dft", "known_error": "In our tests on 21 metals, its reflectance near 633 nm missed the measured one by 4 percentage points in the median, but by 19 to 28 in copper, TiN and AuAl₂, and in an earlier test by 38 in VN."}, "notes": ["The spectrum is that of independent particles, without local fields or spin–orbit coupling. The free electrons' damping isn't calculated, but taken as 0.1 eV. The transitions between bands are smeared by 0.1 eV, and their lifetimes, which would smooth peaks and dips, are left out.", "A reflectance is a flat surface's at normal incidence, and the colour is that of its mirror reflection in daylight. They and ε are means over polarisations. The film is free-standing and has that mean ε, and the sunlight is AM1.5G. The sphere is far smaller than the wavelength, and a value for a range is a mean over photon energy.", "The lowest plasmon is taken as the first energy at which ε₁ rises through zero with an ε₂ under 2, or under 5 if that zero is sharp. The strongest peak of energy loss can lie far higher. Over 8 eV ε₁ often grazes zero, so the plasmon can be many eV wide, and another zero could have counted. Its energy hasn't been tested against measurement."], "caution": "The crystal's structure or ground state is in some doubt; see the notes after the results.", "structure": {"cell": {"a": 4.969, "c": 3.554}, "sites": [["Y", "2e", 0, 0.5, 0.5], ["Pd", "1a", 0, 0, 0], ["Zn", "1c", 0.5, 0.5, 0]], "relaxed_in": "r²SCAN", "starting_structure": "a calculated one from the Alexandria database"}, "values": {"unscreened_plasma_energy_of_free_electrons_eV": 5.01, "least_unscreened_plasma_energy_over_polarisations_eV": 4.75, "polarisation_of_plasmon_and_onset": "along c", "lowest_plasmon_eV": 11.62, "interband_onset_eV": null, "reflectance_percent": {"450 nm": 36, "550 nm": 42, "633 nm": 48, "650 nm": 50}, "permittivity_at_633_nm": {"ε1": -2.6, "ε2": 9.1}, "interband_ε2": {"0.5 eV": 48, "0.75 eV": 30, "1 eV": 24, "1.25 eV": 16, "1.5 eV": 10, "2 eV": 8.8, "3 eV": 7.0, "5 eV": 8.2}, "plasmonic_quality_−ε1/ε2_at_633_nm": 0.28, "colour_CIELAB": {"L*": 71, "a*": 2, "b*": 8, "C*": 8}, "sunlight_absorbed_by_an_opaque_piece_percent": 42, "daylight_through_a_10_nm_film_percent": 44, "width_of_hyperbolic_range_eV": 0.0, "absorption_of_a_small_sphere_in_water_um2_per_um3": {"400 to 700 nm": 26, "700 to 1350 nm": 8.1}, "mean_interband_ε2_from_800_to_2500_nm": 23}, "ground_state": {"method": "r²SCAN", "program": "dft", "energy_above_hull_meV_per_atom": 19, "magnetic_order": "none"}, "notes_on_the_results": {"notes": ["The free electrons' plasma energy is 5.01 eV (4.8 across c and 5.5 along c). The plasmon is given for light polarised along c, where the crystal conducts best. That polarisation's ε₁ first rises through zero at 2.41 eV, but with an ε₂ of 8.9 that is too damped to count as a plasmon. The lowest zero that is sharp, or has little loss, is the plasmon at 11.62 eV.", "Up to 8 eV, the mean ε₂ of the transitions between bands has a local peak of 10 at 4.3 eV. For light polarised along c, the ε₂ of the transitions between bands is already over 1 at 0.3 eV, the lowest energy that is looked at, so no onset is given. A clear window, in which it stays under 1 just above the plasmon, is looked for only where the plasmon lies under 5 eV.", "Between 0.5 and 5 eV, a small sphere of it in water absorbs with its most prominent peak at 2.92 eV, where its cross-section for each volume is 30 μm² per μm³ and ε is 0.90 + 7.0i for the polarisation that absorbs most. By 5 eV that cross-section has risen further, to 65. The sphere's plasmon needs ε₁ near −3.5 and a small ε₂.", "From 4.19 eV to 4.57 eV, ε₁ is negative for one polarisation and positive for another, and that is the widest of several such stretches. But to count as hyperbolic it has to be larger in size than ε₂ in both, and no such range is 0.05 eV wide. Within that stretch it comes nearest at 4.32 eV, where ε is 2.1 + 10i across c and −1.3 + 10i along c.", "The remaining notes are on the crystal's structure and ground state.", "Another structure of this formula, one from Alexandria in space group P4/mmm too but with its atoms arranged differently, lies 8 meV per atom below the crystal."]}, "run_times": {"this_property": ["r²SCAN single point with independent-particle optics (4 atoms, 648 k-points, 324-point k-mesh for the optics, 68 bands, k·p interpolation between the k-points): 33 s on 4 vCPUs (AMD EPYC)."]}}